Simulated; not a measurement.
{"formula": "Nb2WMo", "space_group": "F-43m", "property": "Bader charges", "method": {"name": "r²SCAN, with Bader's analysis of the density", "program": "our DFT code", "known_error": "In our tests on over 100 crystals, our DFT code's and VASP's mean charges of an element differed by 0.01 e in the median, and by about 0.3 e at most, in perchlorates, where our DFT code's match a calculation with all the electrons."}, "notes": ["Sites are numbered by element in the order of the structure's list, and are given only where an element's atoms differ by 0.05 e or more.", "A Bader charge is not an oxidation state: in a salt it's usually smaller, and in an alloy it also counts how the atoms share the space.", "Our own script averages the atoms' charges, and gives any maximum of the density on a bond between two like atoms of a non-metal or metalloid to those atoms.", "Electrons between the atoms, as in an electride, count as an atom's unless the density has a maximum there.", "The values leave out spin–orbit coupling."], "structure": {"cell": {"a": 6.439}, "sites": [["Nb", "4a", 0, 0, 0], ["Nb", "4c", 0.25, 0.25, 0.25], ["W", "4b", 0.5, 0.5, 0.5], ["Mo", "4d", 0.75, 0.75, 0.75]], "relaxed_in": "r²SCAN", "starting_structure": "a calculated one from the Open Quantum Materials Database"}, "values": {"mean_charges_e": {"Nb": 0.48, "W": -0.65, "Mo": -0.31}, "charges_of_unlike_sites_e": {"Nb1": 0.51, "Nb2": 0.46}, "mean_basin_volumes_Å3": {"Nb": 15.1, "W": 19.4, "Mo": 17.2}}, "ground_state": {"method": "r²SCAN", "program": "our DFT code", "energy_above_hull_meV_per_atom": 25, "magnetic_order": "none"}, "notes_on_the_results": {"notes": ["The remaining notes are on the crystal's structure and ground state.", "Another structure of this formula, one built by analogy with a form of Ta₂WMo, in space group Fm-3m, lies 10 meV per atom below the crystal."]}, "run_times": {"this_property": ["Our DFT code, r²SCAN single point with Bader charges (4 atoms, 15×15×15 k-mesh): 19 s on 4 vCPUs (Intel Xeon)."]}}